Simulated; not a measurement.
{"formula": "NaLa2PtO6", "space_group": "P2_1/c", "property": "relaxed structure and formation energy", "method": {"name": "r²SCAN", "program": "our DFT code", "known_error": "On oxides and halides in our tests, it missed measured formation enthalpies by 0.07 eV per atom and volumes by 1% on average. Its competing phases and elements may have used any of our builds. Put on one zero, their energies agreed within 0.13 meV per atom in nine of ten, but about one magnetic run in fifty ended in another state."}, "notes": ["A learned potential took the relaxation's first steps, and DFT finished it. No distortion of lower symmetry was looked for, except any that an order of spins or orbitals brings, so the crystal may be unstable against one.", "The values with spin–orbit coupling rest on a further run, with no atom moved and the spins started along c. All the others leave it out. In our tests on six compounds, our DFT code and VASP differed by 0.01 eV per atom on average in the coupling's effect on the formation energy.", "The hull is built from a list of measured and predicted phases of these elements, in the same method. Most of those were relaxed by a learned potential and then loosely by DFT, which in a few left the potential's cell as it was.", "In our tests the cohesive energies of 22 transition metals missed by 0.4 eV per atom on average, and a compound carries its elements' errors in proportion.", "A label such as O1 counts that element's sites, in the structure's order.", "The formation energy is relative to bcc Na, double hcp La, fcc Pt and O₂ molecules.", "Our list of phases has no other structure of this formula, so none was compared.", "Without a U, r²SCAN can turn an insulating oxide or halide with moments into a metal.", "The magnetic orders were compared without spin–orbit coupling, which is strong on Pt, and can change which is lowest.", "r²SCAN can give a metal moments that are too large, or that the real one lacks, and can choose the wrong order."], "caution": "Some of these results are doubtful; see the notes after them.", "values": {"formation_energy_eV_per_atom": -2.398, "energy_above_hull_meV_per_atom": 2, "cohesive_energy_eV_per_atom": 5.56, "band_gap_eV": 0.0, "states_at_fermi_level_per_eV_per_atom": 0.31, "unenhanced_sommerfeld_coefficient_mJ_per_K2_per_mol_of_atoms": 0.74, "density_g_per_cm3": 7.33, "volume_Å3_per_atom": 13.4, "magnetic_order": "ferromagnetic", "kind_of_order_is_decided_in_this_method": false, "net_moment_μB_per_formula_unit": 1.0, "formation_energy_with_spin_orbit_eV_per_atom": -2.418, "band_gap_with_spin_orbit_eV": 0.0, "states_at_fermi_level_with_spin_orbit_per_eV_per_atom": 0.31, "dimensions_of_bonding": 3, "is_polar": false, "nearest_neighbours_Å": {"Pt–O": 1.97, "Na–O": 2.23, "La–O": 2.4}, "neighbours": {"Na": "6 O (2 at 2.23, 2 at 2.28 and 2 at 2.31 Å) [NaO₆ octahedron]", "La": "8 O at 2.40 to 2.84 Å [1 more O at 3.34 Å]", "Pt": "6 O (2 at 1.97, 2 at 1.98 and 2 at 2.00 Å) [PtO₆ octahedron]", "O1": "1 Pt at 2.00 Å, 1 Na at 2.28 Å and 3 La (1 at 2.40, 1 at 2.68 and 1 at 2.77 Å)", "O2": "1 Pt at 1.98 Å, 1 Na at 2.31 Å and 3 La (1 at 2.46, 1 at 2.67 and 1 at 2.84 Å)", "O3": "1 Pt at 1.97 Å, 1 Na at 2.23 Å and 2 La at 2.41 and 2.45 Å"}, "shortest_distances_of_other_pairs_Å": {"Na–La": 3.26, "La–Pt": 3.28, "La–La": 3.96}, "lowest_mixture_of_other_formulas": [{"formula": "La5Pt2O12", "space_group": "C2/m", "share_of_atoms": 0.475, "formation_energy_eV_per_atom": -2.721, "structure_is_from": "Alexandria"}, {"formula": "Na2PtO3", "space_group": "Fddd", "share_of_atoms": 0.3, "formation_energy_eV_per_atom": -1.335, "structure_is_from": "the Materials Project"}, {"formula": "La2O2(O2)", "space_group": "C2/m", "share_of_atoms": 0.225, "formation_energy_eV_per_atom": -3.141, "structure_is_by_analogy": true}], "energy_above_that_mixture_meV_per_atom": 2}, "structure": {"cell": {"a": 5.6, "b": 5.97, "c": 9.722, "beta": 124.45}, "sites": [["Na", "2a", 0, 0, 0], ["La", "4e", 0.2293, 0.0678, 0.7474], ["Pt", "2d", 0.5, 0, 0.5], ["O", "4e", 0.1552, 0.178, 0.4483], ["O", "4e", 0.2761, 0.7177, 0.4433], ["O", "4e", 0.3687, 0.039, 0.2656]], "relaxed_in": "r²SCAN", "before_relaxation": {"source": "a calculated one from the Alexandria database", "space_group": "P2_1/c", "cell": {"a": 5.64, "b": 6.052, "c": 9.82, "beta": 124.46}, "sites": [["Na", "2a", 0, 0, 0], ["La", "4e", 0.2286, 0.0704, 0.7475], ["Pt", "2d", 0.5, 0, 0.5], ["O", "4e", 0.1526, 0.1748, 0.4474], ["O", "4e", 0.2707, 0.7165, 0.4355], ["O", "4e", 0.381, 0.0476, 0.2667]]}}, "notes_on_the_results": {"notes": ["The states at the Fermi level are averaged over about 0.1 eV. Its bands overlap so little that this average may be what gives it most of them, so they and the Sommerfeld coefficient are only rough.", "Through its 6 O, Na shares faces with 2 La, edges with 4 La, and corners with 2 La and 6 Pt. Through its 8 O, La shares faces with 1 Na and 1 Pt, edges with 2 Na, 4 La and 2 Pt, and corners with 1 Na, 6 La and 1 Pt. Through its 6 O, Pt shares faces with 2 La, edges with 4 La, and corners with 6 Na and 2 La.", "The magnetic order is undecided, since the lowest states are too close to rank with confidence.", "Any gap is under 0.05 eV, as the valence and conduction bands touch or nearly do. They are at most 0.01 eV apart.", "Spin–orbit coupling takes its largest spin moment from 0.32 to 0.22 μB."]}, "run_times": {"relaxation_and_ground_state": ["The learned potential PET-MAD, first guess at the structure, which DFT may not use (20 atoms): 9 s on 4 vCPUs (AMD EPYC).", "Our DFT code, r²SCAN single point, 2 runs (20 atoms): 22 s (96 k-points, light settings) and 26 s (36 k-points, spin-polarised) on 4 vCPUs (Intel Xeon).", "Our DFT code, r²SCAN single point, 16 runs (spin-polarised): from 12 s (20 atoms, 96 k-points, light settings) to 3.8 min (40 atoms, 192 k-points) on 16 vCPUs (Intel Xeon), summing to 13 min.", "Our DFT code, r²SCAN relaxation, 2 runs (spin-polarised): 57 s (20 atoms, 150 k-points, 6 steps) and 3.8 min (40 atoms, 192 k-points, 4 steps) on 16 vCPUs (Intel Xeon).", "Our DFT code, r²SCAN single point with band energies, 2 runs (20 atoms, 384 k-points, spin-polarised): 52 s (bands at 5 k-points) and 72 s (bands at 228 k-points) on 16 vCPUs (Intel Xeon).", "Our DFT code, r²SCAN single point with density of states (20 atoms, 72 k-points, 576-point k-mesh for the density of states, spin-polarised): 56 s on 16 vCPUs (Intel Xeon).", "Our DFT code, r²SCAN+SOC single point with density of states (20 atoms, 72 k-points, 576-point k-mesh for the density of states): 7.3 min on 16 vCPUs (Intel Xeon).", "Together these used 7.6 vCPU-hours."]}}